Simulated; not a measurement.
{"formula": "CuGaTe2", "space_group": "P3m1", "property": "Seebeck coefficient against doping and temperature", "of": {"carriers": "holes"}, "method": {"name": "Boltzmann equation at a constant relaxation time, on HSE06's bands with spin–orbit coupling", "program": "The DFT code and BoltzTraP2 26.3.1", "known_error": "In our tests on five undoped semimetals at 300 K, it had the wrong sign in two, and missed the measured coefficients by 8 to 79 μV/K, while it gave another, Fe₂VAl, a false gap of about 1 eV. In later tests with the DFT code on ScAs and WSi₂, whose bands overlap by over 1 eV, it had the right signs, and missed their small coefficients by up to 7 μV/K. Our only test on a doped crystal whose bands overlap by over 0.1 eV in r²SCAN was Cu₃SbSe₄, which is really a semiconductor, and there it missed measured coefficients by up to 370 μV/K. Our tests had bands that were fitted to HSE06's levels at fewer k-points."}, "notes": ["Each mass is that of one parabolic band with as many holes and the same conductivity or Seebeck coefficient. Those are of the holes alone, and count the undoped crystal's own among them.", "The values without an axis are for grains of all orientations side by side.", "While one sign of carrier conducts, the coefficient depends on how the relaxation time changes with energy, and not on its length. The second set of values has scattering in proportion to the density of states, which in doped crystals missed measurements by more, nearly always falling short, and sometimes had the wrong sign. Among undoped semimetals it had the measured sign in CoSi, NbP, NbAs, TaAs and ScAs, but on r²SCAN's bands not in Fe₂VAl.", "Doping only moves the Fermi level in the static crystal's bands, which is crude at 10²¹ per cm³. Phonon drag and polarons are left out, and whether the crystal can be so doped or so heated isn't calculated.", "The remaining notes are on the crystal's structure and ground state.", "r²SCAN+rVV10 puts Cu's and Ag's filled d levels too high, so such a compound's gap is typically 0.6 to 1.1 eV too narrow, and can close."], "caution": "Some of these results are doubtful; see the notes after them.", "structure": {"cell": {"a": 4.24, "c": 6.964}, "sites": [["Cu", "1a", 0, 0, 0], ["Ga", "1b", "1/3", "2/3", 0.4562], ["Te", "1a", 0, 0, 0.626], ["Te", "1b", "1/3", "2/3", 0.0898]], "relaxed_in": "r²SCAN+rVV10", "starting_structure": "a calculated one from the Alexandria database"}, "values": {"net_doping_per_cm3": [1e+18, 1e+19, 1e+20, 1e+21], "seebeck_coefficient_microvolt_per_K": {"300 K": [-23, -7, 66, 22], "600 K": [-30, -20, 54, 45], "900 K": [-54, -48, 11, 67]}, "seebeck_coefficient_with_scattering_by_density_of_states_microvolt_per_K": {"300 K": [-11, -3, 10, -1], "600 K": [-30, -27, 1, 12], "900 K": [-27, -26, -10, 23]}, "seebeck_coefficient_by_axis_microvolt_per_K": {"a": {"300 K": [-37, -21, 81, 21], "600 K": [-28, -17, 70, 46], "900 K": [-47, -40, 27, 70]}, "c": {"300 K": [7, 20, 35, 25], "600 K": [-34, -28, 13, 36], "900 K": [-75, -71, -39, 37]}}, "conductivity_over_relaxation_time_1e18_per_ohm_m_s": {"300 K": [5.4, 5.3, 9.0, 36], "600 K": [8.9, 8.8, 10, 37], "900 K": [13, 13, 13, 37]}, "conductivity_over_relaxation_time_by_axis_1e18_per_ohm_m_s": {"a": {"300 K": [5.5, 5.3, 9.0, 49], "600 K": [9.4, 9.3, 11, 50], "900 K": [15, 15, 15, 50]}, "c": {"300 K": [5.3, 5.4, 8.9, 9.4], "600 K": [7.9, 7.8, 8.3, 9.9], "900 K": [10, 10, 9.4, 10]}}, "undoped_seebeck_coefficient_microvolt_per_K": {"300 K": -24, "600 K": -31, "900 K": -55}, "undoped_seebeck_coefficient_with_scattering_by_density_of_states_microvolt_per_K": {"300 K": -12, "600 K": -30, "900 K": -27}, "undoped_seebeck_coefficient_by_axis_microvolt_per_K": {"a": {"300 K": -39, "600 K": -29, "900 K": -48}, "c": {"300 K": 6, "600 K": -35, "900 K": -75}}, "undoped_conductivity_over_relaxation_time_1e18_per_ohm_m_s": {"300 K": 5.5, "600 K": 8.9, "900 K": 13}, "undoped_conductivity_over_relaxation_time_by_axis_1e18_per_ohm_m_s": {"a": {"300 K": 5.6, "600 K": 9.4, "900 K": 15}, "c": {"300 K": 5.3, "600 K": 7.9, "900 K": 10}}, "undoped_carriers_of_each_sign_per_cm3": {"300 K": 2.2e+19, "600 K": 4.7e+19, "900 K": 8.6e+19}, "fermi_level_below_the_valence_band_top_eV": {"300 K": [0.06, 0.06, 0.14, 0.47], "600 K": [0.06, 0.06, 0.13, 0.46], "900 K": [0.06, 0.06, 0.12, 0.45]}, "conductivity_mass_in_electron_masses": {"300 K": [0.24, 0.25, 0.32, 0.78], "600 K": [0.33, 0.34, 0.39, 0.77], "900 K": [0.43, 0.43, 0.47, 0.76]}, "seebeck_mass_in_electron_masses": {"300 K": [0.43, 0.44, 0.56, 0.72], "600 K": [0.52, 0.52, 0.55, 0.76], "900 K": [0.56, 0.56, 0.57, 0.78]}, "highest_power_factor_over_relaxation_time_1e10_W_per_m_K2_s": {"300 K": 4.0, "600 K": 7.5, "900 K": 17}, "doping_at_that_power_factor_per_cm3": {"300 K": 1e+20, "600 K": 1e+21, "900 K": 1e+21}, "seebeck_coefficient_at_that_power_factor_microvolt_per_K": {"300 K": 61, "600 K": 45, "900 K": 67}, "overlap_of_these_bands_eV": 0.07}, "ground_state": {"method": "r²SCAN+rVV10", "program": "dft", "energy_above_hull_meV_per_atom": 76, "magnetic_order": "none"}, "notes_on_the_results": {"notes": ["HSE06's levels were calculated at every k-point. A rough fit to them, from r²SCAN's bands, served only to choose the first of those k-points.", "The bands have an overlap of 0.07 eV, against an overlap of 0.18 eV in r²SCAN with spin–orbit coupling. A narrow gap or an overlap can change much with the method, and these results with it.", "Within 0.3 eV of their top, the valence bands have maxima at a point near k = (0.01, 0, 0.18) (2 valleys). Here k is in the reciprocal axes of the conventional cell. Valleys with a barrier of under 15 meV between them count as one. Where two bands cross, the interpolation can make the crossing look like a valley.", "The sums count the calculated bands' states within 1.2 eV of the band edges, with BoltzTraP2's limit on the Fermi function's argument (fd._FD_XMAX) set to 60. For the second set, our script finds the mean squared velocity at each energy in bins of 0.005 meV, on up to eight randomly shifted k-meshes.", "BoltzTraP2 interpolated the bands from 345 k-points that symmetry leaves distinct, and misses further points near the edges by about 2 meV. As a check, the sums were repeated with those further points in the interpolation, and on a coarser mesh of the interpolated bands, each time with other random shifts. That changes the given tables of Seebeck coefficients and conductivities by 1% or less, with a coefficient's size taken as at least 86 μV/K and at most 500.", "If the real crystal has a gap, even HSE06 may leave it too narrow or closed, since the structure was relaxed without one, which can move the bonds that set it.", "The undoped crystal's own electrons and holes change the coefficient by 10 μV/K or more up to 10¹⁹ per cm³ at 300 K, up to 10²⁰ at 600 K and up to 10²⁰ at 900 K, and the second set's often at heavier doping and lower temperature too. Those values, of which some even have their sign reversed, hang on the overlap, and on giving electrons and holes the same relaxation time.", "The undoped values hang on the overlap, and the coefficient above all on the assumption that electrons and holes have the same relaxation time.", "The highest power factor is sought among the dopings of 10¹⁷ to 10²¹ per cm³ that give the coefficient the carriers' own sign, and leave the Fermi level within 0.5 eV of the overlap. At 600 and 900 K it is still rising at one of those limits. At 300, 600 and 900 K its coefficient is under 100 μV/K in size, so the carriers' own conduction of heat would leave a poor thermoelectric.", "The remaining notes are on the crystal's structure and ground state.", "The crystal lies 76 meV per atom above another structure of this formula, a measured one (COD 1542204) in space group I-42d."]}, "run_times": {"this_property": ["r²SCAN single point, 2 runs (4 atoms): 5 s (108 k-points) and 66 s (2,304 k-points) on 4 vCPUs (Intel Xeon).", "r²SCAN single point with band energies, 3 runs (4 atoms, 450 k-points): from 9 s (bands at 24 k-points) to 46 s (bands at 231 k-points) on 4 vCPUs (Intel Xeon), summing to 66 s.", "r²SCAN single point with band energies (4 atoms, 450 k-points, bands at 824 k-points): 10 s on 16 vCPUs (AMD EPYC).", "r²SCAN+SOC single point with band energies, 8 runs (4 atoms, 576 k-points): from 7 s (bands at 12 k-points) to 39 s (bands at 125 k-points) on 16 vCPUs, summing to 1.7 min.", "Gaussian-process model of a hybrid's correction to the bands, 5 runs: 2 s each on 4 vCPUs (Intel Xeon), summing to 10 s.", "HSE06+SOC single point with band energies, 4 runs (4 atoms, 75 k-points, light settings): from 56 s to 1.9 min (both of those: bands at 15 k-points) on 16 vCPUs, summing to 6.2 min.", "HSE06+SOC single point with band energies, 5 runs (4 atoms, 75 k-points, light settings): from 31 s (bands at 1 k-point) to 8.8 min (bands at 178 k-points) on 16 vCPUs (Intel Xeon), summing to 26 min.", "BoltzTraP2, band interpolation and Boltzmann transport, 3 runs (4 atoms, 8 bands): from 65 s (373 irreducible k-points) to 87 s (345 irreducible k-points) on 4 vCPUs (Intel Xeon), summing to 3.8 min.", "BoltzTraP2, band interpolation and search for valleys (4 atoms, 8 bands, 345 irreducible k-points): 44 s on 4 vCPUs (Intel Xeon).", "Together these used 9.4 vCPU-hours."]}}